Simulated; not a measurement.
{"series": "O in place of Sb at the dislocations of GaSb", "what_changes": "the dislocation", "about": "These values are gathered from the members' own records, and the series may have further members that aren't given here. A pair of members is compared in the methods that have both. The methods disagree on it if two put it in opposite orders, each by more than any stated margin, and it's otherwise too close to tell if one is within that margin. Signs are counted likewise. A percentage is null where the mean size is within the margin. Agreement between methods doesn't show that they're right.", "quantities": [{"quantity": "the binding energy at the best place found, with the Fermi level at mid-gap unless a note says otherwise, in eV (positive for attraction)", "methods_and_checks": ["Plane-wave PAW DFT, on periodic arrays of dislocations 1 to 4 nm apart. r²SCAN relaxed the structures, and the other methods are single points. This kind of calculation missed its small check against measurements. In Si, r²SCAN binds neutral O 44% and neutral B 90% more strongly than measured, and neutral Au 53% more weakly, though measurements average over sites. A weaker check of sites, mostly against images of nitride alloys, passed with 9 of 10: in eight cases in GaN, AlN and diamond (four from one experiment) r²SCAN puts the solute on the observed side of the core, as its size alone would, and in GaN it picks the dislocation that gathers more Al, but not the one that gathers more Mg. Binding energies in other hosts, and the charge levels, are unchecked."], "members": [{"member": "90° Shockley partial (Ga core; double period)", "note": "Its charge is +1 at the core and −1 in the perfect crystal. Its record lists doubts.", "r²SCAN": 1.02, "HSE06": 1.17, "dielectric-dependent r²SCAN hybrid": 1.09}, {"member": "90° Shockley partial (Sb core; double period)", "note": "Its charge is −1 at the core and −1 in the perfect crystal. In r²SCAN the clean cell would itself take up charge at that Fermi level, so the neutral line isn't the true reference there. Its record lists other doubts.", "r²SCAN": 1.87, "HSE06": 1.94, "dielectric-dependent r²SCAN hybrid": 1.93}, {"member": "30° Shockley partial (Ga core)", "note": "Its charge is +1 at the core and −1 in the perfect crystal. Its record lists doubts.", "r²SCAN": 0.95, "HSE06": 1.08, "dielectric-dependent r²SCAN hybrid": 1.02}, {"member": "30° Shockley partial (Sb core)", "note": "Its charge is −1 at the core and −1 in the perfect crystal. Its record lists doubts.", "r²SCAN": 1.44, "HSE06": 1.49, "dielectric-dependent r²SCAN hybrid": 1.49}], "agreement": {"margin": 0.03, "all methods": {"on_each_member's_sign": {"agree": 4, "disagree": 0}, "on_each_pair's_order": {"agree": 6, "disagree": 0}}, "HSE06 against r²SCAN": {"on_each_member's_sign": {"agree": 4, "disagree": 0}, "on_each_pair's_order": {"agree": 6, "disagree": 0}, "mean_difference": 0.1, "mean_absolute_difference_as_percent_of_the_mean_size": 7.6, "mean_absolute_difference_in_changes_between_members_as_percent_of_their_mean_size": 11.3}, "dielectric-dependent r²SCAN hybrid against r²SCAN": {"on_each_member's_sign": {"agree": 4, "disagree": 0}, "on_each_pair's_order": {"agree": 6, "disagree": 0}, "mean_difference": 0.0625, "mean_absolute_difference_as_percent_of_the_mean_size": 4.7, "mean_absolute_difference_in_changes_between_members_as_percent_of_their_mean_size": 2.2}}}]}